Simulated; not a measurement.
{"formula": "Ba6Y3Cu9O20", "space_group": "P-1", "property": "band gap", "method": {"name": "HSE06, without phonons or spin–orbit coupling", "program": "dft", "known_error": "In our tests on nine magnetic oxides of copper, HSE06's gap was always wider than the measured one, by 1.4 eV on average."}, "notes": ["HSE06 can hold up moments and open a false gap in a compound of more than divalent copper that is really a metal.", "The remaining notes are on the crystal's structure and ground state.", "r²SCAN binds monovalent Cu in oxides too weakly against divalent Cu and the metal, by about 0.1 eV for each Cu atom in our test against measurement. So it makes Cu₂O unstable against CuO and Cu, though the real one is stable.", "Without a U, r²SCAN can turn an insulating oxide or halide with moments into a metal.", "r²SCAN can give a metal moments that are too large, or that the real one lacks, and can choose the wrong order."], "structure": {"cell": {"a": 5.458, "b": 8.583, "c": 12.36, "alpha": 74.02, "beta": 77.49, "gamma": 72.55}, "sites": [["Ba", "2i", 0.1105, 0.1085, 0.6913], ["Ba", "2i", 0.238, 0.2365, 0.308], ["Ba", "2i", 0.4385, 0.4384, 0.6843], ["Y", "1a", 0, 0, 0], ["Y", "2i", 0.334, 0.334, 0.9982], ["Cu", "1g", 0, 0.5, 0.5], ["Cu", "2i", 0.12, 0.62, 0.1399], ["Cu", "2i", 0.2103, 0.7129, 0.8627], ["Cu", "2i", 0.3548, 0.8222, 0.5002], ["Cu", "2i", 0.452, 0.9549, 0.1376], ["O", "2i", 0.0396, 0.5402, 0.8791], ["O", "2i", 0.053, 0.5527, 0.3419], ["O", "2i", 0.1271, 0.1271, 0.1196], ["O", "2i", 0.2097, 0.2072, 0.8762], ["O", "2i", 0.2573, 0.7926, 0.6516], ["O", "2i", 0.2919, 0.7931, 0.1211], ["O", "2i", 0.3225, 0.3345, 0.5001], ["O", "2i", 0.3575, 0.8942, 0.3489], ["O", "2i", 0.3734, 0.8738, 0.8788], ["O", "2i", 0.4606, 0.4583, 0.1224]], "relaxed_in": "r²SCAN", "starting_structure": "a calculated one from the Materials Project"}, "values": {"band_gap_eV": 0.52, "gap_type": null, "least_direct_gap_eV": null, "sizes_of_the_largest_moments_within_atomic_spheres_μB": {"Cu": 0.68}}, "ground_state": {"method": "r²SCAN", "program": "dft", "energy_above_hull_meV_per_atom": 12, "band_gap_eV": 0.0, "magnetic_order": "ferrimagnetic"}, "notes_on_the_results": {"notes": ["Whether the gap is direct is left open, since the calculated cell, of 76 atoms, is nearly 6 copies of a smaller one, whose bands it folds together.", "The structure was relaxed as a metal's, since r²SCAN leaves it no gap.", "The remaining notes are on the crystal's structure and ground state.", "Another structure of this formula, one from OQMD in space group Pmmm, lies 7 meV per atom below the crystal."]}, "run_times": {"this_property": ["HSE06 single point with band energies, 2 runs (76 atoms, 6 k-points, bands at 3 k-points, spin-polarised): 6.6 to 14 min each on 32 vCPUs (Intel Xeon).", "PBEsol+U single point, 2 runs (76 atoms, 4 k-points, spin-polarised): 14 to 16 s each on 16 vCPUs (AMD EPYC).", "PBEsol+U search for the lowest filling of the orbitals (76 atoms, 4 k-points, spin-polarised, light settings): 14 min on 16 vCPUs (AMD EPYC).", "Together these used 15 vCPU-hours."]}}